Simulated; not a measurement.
{"formula": "VFe4Sn", "space_group": "F-43m", "property": "magnetic ground state among collinear orders", "method": {"name": "r²SCAN", "program": "dft", "known_error": "On metals of V to Ni other than oxides and halides in our tests, it told rightly whether a magnet has a net moment or is an antiferromagnet in 82 of 96, made strong magnets' net moments 14% too large on average, and gave moments to 13 of 22 that have no magnetic order. Its competing phases and elements may have used any of our builds. Put on one zero, their energies agreed within 0.13 meV per atom in nine of ten, but about one magnetic run in fifty ended in another state."}, "notes": ["The moments are spins alone, and a site's is that within a sphere whose radius is about 0.4 of its atom's shortest bond.", "The values with spin–orbit coupling rest on a further run, with no atom moved and the spins started along c. All the others leave it out.", "The polarisation is averaged over about 0.1 eV.", "Moments that are too large can reverse the polarisation's sign, as they do in iron.", "r²SCAN puts the magnetic metals Cr, Fe and Co too low in energy beside many of their compounds, so one that has been made can seem unstable, most of all where that element is among its competing phases. r²SCAN puts grey tin, the reference for Sn, about 0.1 eV per atom too far below white tin, the metal (against the real difference in Mehl et al., arXiv:2010.07168). So a metal's formation energy can be about 0.1 eV too high for each Sn atom, as our fit to measured intermetallics also finds, with a wide scatter. That changes its energy above the hull only where elemental Sn is a competing phase.", "In our tests r²SCAN made most magnetic metals' net moments too large, a few by over half. A weak moment can be several times too large, and even a large one may not be real."], "caution": "Some of these results are doubtful; see the notes after them.", "values": {"magnetic_order": "ferrimagnetic", "kind_of_order_is_decided_in_this_method": true, "net_moment_μB_per_formula_unit": 8.63, "magnetisation_T": 1.21, "site_moments_μB": {"V": -2.15, "Fe": 2.82}, "spin_polarisation_at_fermi_level_percent": 16, "with_spin_orbit": {"sizes_of_spin_moments_μB": {"V": 2.17, "Fe": 2.81}, "net_spin_moment_μB_per_formula_unit": 8.59}, "without_it_on_the_same_k_points": {"sizes_of_spin_moments_μB": {"V": 2.17, "Fe": 2.81}, "net_spin_moment_μB_per_formula_unit": 8.6}, "list_of_orders": [{"order": "the ground state's order (spins opposed in none of the Fe–Fe pairs at 2.45 Å and all of the Fe–V pairs at 2.88 Å)", "energy_meV_per_magnetic_atom": 0}, {"order": "spins opposed in 1/4 of the Fe–Fe pairs at 2.45 Å and 3/4 of the Fe–V pairs at 2.88 Å", "energy_meV_per_magnetic_atom": 132}, {"order": "spins opposed in 1/3 of the Fe–Fe pairs at 2.45 Å and 2/3 of the Fe–V pairs at 2.88 Å", "energy_meV_per_magnetic_atom": 198}]}, "structure": {"cell": {"a": 6.936}, "sites": [["V", "4a", 0, 0, 0], ["Fe", "16e", 0.6249, 0.6249, 0.6249], ["Sn", "4c", 0.25, 0.25, 0.25]], "relaxed_in": "r²SCAN", "starting_structure": "a calculated one from the Alexandria database"}, "ground_state": {"method": "r²SCAN", "program": "dft", "energy_above_hull_meV_per_atom": 90}, "notes_on_the_results": {"notes": ["By their coarse meshes of k-points, the list's energies can be several meV off.", "Spins are parallel out to 2.45 Å, and opposed in all of the Fe–V pairs at 2.88 Å.", "This is the lowest state found from 12 collinear starts. The list's distances and energies, per V or Fe atom, are from rougher runs with fewer k-points, on the structure relaxed from parallel spins. Some spins of a parallel start turned over by themselves, so there is no relaxed parallel state to compare with. The list leaves out further states, from +208 up."]}}